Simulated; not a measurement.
{"material": "amorphous Nb₀.₆Sc₀.₄O₂.₁ on GaN", "family": "amorphous insulators on GaN and silicon carbide", "design": {"channel": "GaN", "host": "Nb", "guest": "Sc", "share": 0.4, "nitrogen": 0}, "what": "one periodic stack of amorphous Nb₀.₆Sc₀.₄O₂.₁ and GaN(0001), with two interfaces", "formula": "Ga120Nb20Sc14H18N120O80", "method": "Quenched from the melt with the learned potential PET-MAD, and partly relaxed in r²SCAN with the channel's inner planes held. The barriers use this stack's line-up, HSE06 edges for the channel, and dielectric-dependent PBE0 edges for the vibrating glass. The channel is two mirrored halves, whose backs are capped with hydrogen and face each other across a gap.", "check_against_measurements": {"summary": "Barriers for holes were compared with 18 photoemission values from three groups, mostly of simple oxides on GaN. A change of insulator within one group's values was 0.63 eV off, against 1.03 eV for predicting no change, but among the metal oxides alone it was hardly better than predicting no change. Barriers for electrons failed the same check (1.6 eV off, no better than no change), and oxynitrides, the interface's own dipole and the other properties are unchecked.", "properties": {"barrier for holes": {"bar": "missed, with an error in a change of 0.63 eV, where 0.5 was allowed and predicting no change gives 1.03", "least_change_taken_as_resolved": "0.65 eV"}}, "failed": {"barrier for electrons": "an error in a change of 1.63 eV, against a bar of 0.50 and 1.60 for predicting no change"}}, "known_limit": "Against 12 measured cases on GaN and SiC, ten of this method's conduction edges were within about 0.8 eV, as often high as low. MgO's was about 3 eV too low, and that of an oxide of Al and Ti 1.5 eV too high. So a change in the barrier for electrons between insulators was no better than predicting none.", "caveats": ["By our own rule, a cell is partly crystallised if its cations' strongest Bragg peak is over half a perfect crystal's. Glassy ones have 0.15 to 0.4 of it, and some lie between.", "The hybrid's gaps of these glasses can miss those of real films by about 2 eV either way. Silica's is 9.9 eV against a measured 8.9 (Afanas'ev and Stesmans, 2000), and MgO's barriers on GaN are 2.3 eV for holes and 0.1 for electrons, against a measured 1.2 and 2.8 (Supardan and colleagues, 2019)."], "quench_ps": 13.8, "partly_crystallised": false, "strongest_bragg_peak_of_the_cations": 0.289, "barriers_ev": {"electrons": 1.339, "holes": 0.805}, "r2scan_gap_at_one_k_point_ev": 2.227, "largest_force_left_ev_angstrom": 0.084, "structure_from_learned_potential": {"lattice_angstrom": [[9.567, 5.524, 0.0], [-9.567, 5.524, 0.0], [0.0, 0.0, 49.72]], "sites_fractional": [["Ga", 0.9962, 0.5037, 0.5662], ["Ga", 0.1658, 0.84, 0.5642], ["Ga", 0.9988, 0.0059, 0.5636], ["Ga", 0.1655, 0.3378, 0.5659], ["Ga", 0.3314, 0.6696, 0.566], ["Ga", 0.3322, 0.1738, 0.5637], ["Ga", 0.4982, 0.5028, 0.5651], ["Ga", 0.6644, 0.8359, 0.5636], ["Ga", 0.497, 0.0019, 0.5633], ["Ga", 0.6661, 0.336, 0.5652], ["Ga", 0.8352, 0.6699, 0.5623], ["Ga", 0.8356, 0.1765, 0.5619], ["N", 0.1649, 0.6706, 0.5528], ["N", 0.3317, 0.0063, 0.5512], ["N", 0.1641, 0.1726, 0.5512], ["N", 0.3319, 0.504, 0.5521], ["N", 0.4975, 0.8332, 0.5515], ["N", 0.5009, 0.3384, 0.5518], ["N", 0.6658, 0.6695, 0.5522], ["N", 0.8302, 0.0034, 0.5514], ["N", 0.6641, 0.1675, 0.5511], ["N", 0.8326, 0.5011, 0.551], ["N", 0.0007, 0.8407, 0.5507], ["N", 0.0037, 0.3427, 0.5514], ["Ga", 0.1662, 0.6666, 0.5129], ["Ga", 0.3327, 0.0008, 0.512], ["Ga", 0.1664, 0.1679, 0.5121], ["Ga", 0.3329, 0.5005, 0.5127], ["Ga", 0.4991, 0.8327, 0.5122], ["Ga", 0.5006, 0.3342, 0.5124], ["Ga", 0.6661, 0.6665, 0.5122], ["Ga", 0.8329, 0.0001, 0.5119], ["Ga", 0.666, 0.1668, 0.5119], ["Ga", 0.8336, 0.4993, 0.5121], ["Ga", 0.0006, 0.8345, 0.5118], ["Ga", 0.0018, 0.3356, 0.5122], ["N", 0.0, 0.5, 0.4992], ["N", 0.1667, 0.8333, 0.4992], ["N", 0.0, 0.0, 0.4992], ["N", 0.1667, 0.3333, 0.4992], ["N", 0.3333, 0.6667, 0.4992], ["N", 0.3333, 0.1667, 0.4992], ["N", 0.5, 0.5, 0.4992], ["N", 0.6667, 0.8333, 0.4992], ["N", 0.5, 0.0, 0.4992], ["N", 0.6667, 0.3333, 0.4992], ["N", 0.8333, 0.6667, 0.4992], ["N", 0.8333, 0.1667, 0.4992], ["Ga", 0.0, 0.5, 0.4598], ["Ga", 0.1667, 0.8333, 0.4598], ["Ga", 0.0, 0.0, 0.4598], ["Ga", 0.1667, 0.3333, 0.4598], ["Ga", 0.3333, 0.6667, 0.4598], ["Ga", 0.3333, 0.1667, 0.4598], ["Ga", 0.5, 0.5, 0.4598], ["Ga", 0.6667, 0.8333, 0.4598], ["Ga", 0.5, 0.0, 0.4598], ["Ga", 0.6667, 0.3333, 0.4598], ["Ga", 0.8333, 0.6667, 0.4598], ["Ga", 0.8333, 0.1667, 0.4598], ["N", 0.1667, 0.6667, 0.447], ["N", 0.3333, 1.0, 0.447], ["N", 0.1667, 0.1667, 0.447], ["N", 0.3333, 0.5, 0.447], ["N", 0.5, 0.8333, 0.447], ["N", 0.5, 0.3333, 0.447], ["N", 0.6667, 0.6667, 0.447], ["N", 0.8333, 1.0, 0.447], ["N", 0.6667, 0.1667, 0.447], ["N", 0.8333, 0.5, 0.447], ["N", 0.0, 0.8333, 0.447], ["N", 1.0, 0.3333, 0.447], ["Ga", 0.1667, 0.6667, 0.4076], ["Ga", 0.3333, 1.0, 0.4076], ["Ga", 0.1667, 0.1667, 0.4076], ["Ga", 0.3333, 0.5, 0.4076], ["Ga", 0.5, 0.8333, 0.4076], ["Ga", 0.5, 0.3333, 0.4076], ["Ga", 0.6667, 0.6667, 0.4076], ["Ga", 0.8333, 1.0, 0.4076], ["Ga", 0.6667, 0.1667, 0.4076], ["Ga", 0.8333, 0.5, 0.4076], ["Ga", 0.0, 0.8333, 0.4076], ["Ga", 1.0, 0.3333, 0.4076], ["N", 0.0, 0.5, 0.3947], ["N", 0.1667, 0.8333, 0.3947], ["N", 0.0, 0.0, 0.3947], ["N", 0.1667, 0.3333, 0.3947], ["N", 0.3333, 0.6667, 0.3947], ["N", 0.3333, 0.1667, 0.3947], ["N", 0.5, 0.5, 0.3947], ["N", 0.6667, 0.8333, 0.3947], ["N", 0.5, 0.0, 0.3947], ["N", 0.6667, 0.3333, 0.3947], ["N", 0.8333, 0.6667, 0.3947], ["N", 0.8333, 0.1667, 0.3947], ["Ga", 0.0, 0.5, 0.3554], ["Ga", 0.1667, 0.8333, 0.3554], ["Ga", 0.0, 0.0, 0.3554], ["Ga", 0.1667, 0.3333, 0.3554], ["Ga", 0.3333, 0.6667, 0.3554], ["Ga", 0.3333, 0.1667, 0.3554], ["Ga", 0.5, 0.5, 0.3554], ["Ga", 0.6667, 0.8333, 0.3554], ["Ga", 0.5, 0.0, 0.3554], ["Ga", 0.6667, 0.3333, 0.3554], ["Ga", 0.8333, 0.6667, 0.3554], ["Ga", 0.8333, 0.1667, 0.3554], ["N", 0.1667, 0.6667, 0.3425], ["N", 0.3333, 1.0, 0.3425], ["N", 0.1667, 0.1667, 0.3425], ["N", 0.3333, 0.5, 0.3425], ["N", 0.5, 0.8333, 0.3425], ["N", 0.5, 0.3333, 0.3425], ["N", 0.6667, 0.6667, 0.3425], ["N", 0.8333, 1.0, 0.3425], ["N", 0.6667, 0.1667, 0.3425], ["N", 0.8333, 0.5, 0.3425], ["N", 0.0, 0.8333, 0.3425], ["N", 1.0, 0.3333, 0.3425], ["H", 0.3333, 1.0, 0.322], ["H", 0.1667, 0.1667, 0.322], ["H", 0.3333, 0.5, 0.322], ["H", 0.5, 0.8333, 0.322], ["H", 0.6667, 0.6667, 0.322], ["H", 0.6667, 0.1667, 0.322], ["H", 0.8333, 0.5, 0.322], ["H", 0.0, 0.8333, 0.322], ["H", 1.0, 0.3333, 0.322], ["Ga", 0.9982, 0.4995, 0.0008], ["Ga", 0.1661, 0.8322, 0.0021], ["Ga", 0.0007, 0.0016, 0.9996], ["Ga", 0.168, 0.3361, 0.9993], ["Ga", 0.3341, 0.6671, 1.0], ["Ga", 0.3359, 0.17, 0.0025], ["Ga", 0.4974, 0.5022, 0.0002], ["Ga", 0.6615, 0.834, 0.9995], ["Ga", 0.5012, 0.003, 0.0009], ["Ga", 0.6693, 0.3356, 0.9999], ["Ga", 0.8307, 0.6676, 0.0016], ["Ga", 0.8306, 0.1678, 0.9983], ["N", 0.1658, 0.6657, 0.013], ["N", 0.3334, 0.0006, 0.0136], ["N", 0.1664, 0.169, 0.0127], ["N", 0.3311, 0.5007, 0.0136], ["N", 0.4964, 0.835, 0.0135], ["N", 0.5031, 0.3374, 0.0126], ["N", 0.6636, 0.6689, 0.0128], ["N", 0.8333, 0.0014, 0.0112], ["N", 0.6676, 0.1687, 0.0132], ["N", 0.8333, 0.5012, 0.0136], ["N", 0.9993, 0.8351, 0.0131], ["N", 0.9986, 0.3318, 0.0124], ["Ga", 0.1669, 0.666, 0.0524], ["Ga", 0.334, 0.9999, 0.0528], ["Ga", 0.1662, 0.1673, 0.0522], ["Ga", 0.3327, 0.5, 0.0523], ["Ga", 0.4994, 0.8333, 0.0524], ["Ga", 0.5014, 0.3346, 0.0522], ["Ga", 0.6658, 0.6671, 0.0522], ["Ga", 0.8333, 0.0005, 0.0514], ["Ga", 0.6674, 0.1672, 0.0522], ["Ga", 0.8334, 0.4998, 0.0525], ["Ga", 0.9998, 0.8338, 0.0525], ["Ga", 0.9997, 0.3327, 0.0518], ["N", 0.0, 0.5, 0.0651], ["N", 0.1667, 0.8333, 0.0651], ["N", 0.0, 0.0, 0.0651], ["N", 0.1667, 0.3333, 0.0651], ["N", 0.3333, 0.6667, 0.0651], ["N", 0.3333, 0.1667, 0.0651], ["N", 0.5, 0.5, 0.0651], ["N", 0.6667, 0.8333, 0.0651], ["N", 0.5, 0.0, 0.0651], ["N", 0.6667, 0.3333, 0.0651], ["N", 0.8333, 0.6667, 0.0651], ["N", 0.8333, 0.1667, 0.0651], ["Ga", 0.0, 0.5, 0.1045], ["Ga", 0.1667, 0.8333, 0.1045], ["Ga", 0.0, 0.0, 0.1045], ["Ga", 0.1667, 0.3333, 0.1045], ["Ga", 0.3333, 0.6667, 0.1045], ["Ga", 0.3333, 0.1667, 0.1045], ["Ga", 0.5, 0.5, 0.1045], ["Ga", 0.6667, 0.8333, 0.1045], ["Ga", 0.5, 0.0, 0.1045], ["Ga", 0.6667, 0.3333, 0.1045], ["Ga", 0.8333, 0.6667, 0.1045], ["Ga", 0.8333, 0.1667, 0.1045], ["N", 0.1667, 0.6667, 0.1173], ["N", 0.3333, 1.0, 0.1173], ["N", 0.1667, 0.1667, 0.1173], ["N", 0.3333, 0.5, 0.1173], ["N", 0.5, 0.8333, 0.1173], ["N", 0.5, 0.3333, 0.1173], ["N", 0.6667, 0.6667, 0.1173], ["N", 0.8333, 1.0, 0.1173], ["N", 0.6667, 0.1667, 0.1173], ["N", 0.8333, 0.5, 0.1173], ["N", 0.0, 0.8333, 0.1173], ["N", 1.0, 0.3333, 0.1173], ["Ga", 0.1667, 0.6667, 0.1567], ["Ga", 0.3333, 1.0, 0.1567], ["Ga", 0.1667, 0.1667, 0.1567], ["Ga", 0.3333, 0.5, 0.1567], ["Ga", 0.5, 0.8333, 0.1567], ["Ga", 0.5, 0.3333, 0.1567], ["Ga", 0.6667, 0.6667, 0.1567], ["Ga", 0.8333, 1.0, 0.1567], ["Ga", 0.6667, 0.1667, 0.1567], ["Ga", 0.8333, 0.5, 0.1567], ["Ga", 0.0, 0.8333, 0.1567], ["Ga", 1.0, 0.3333, 0.1567], ["N", 0.0, 0.5, 0.1696], ["N", 0.1667, 0.8333, 0.1696], ["N", 0.0, 0.0, 0.1696], ["N", 0.1667, 0.3333, 0.1696], ["N", 0.3333, 0.6667, 0.1696], ["N", 0.3333, 0.1667, 0.1696], ["N", 0.5, 0.5, 0.1696], ["N", 0.6667, 0.8333, 0.1696], ["N", 0.5, 0.0, 0.1696], ["N", 0.6667, 0.3333, 0.1696], ["N", 0.8333, 0.6667, 0.1696], ["N", 0.8333, 0.1667, 0.1696], ["Ga", 0.0, 0.5, 0.2089], ["Ga", 0.1667, 0.8333, 0.2089], ["Ga", 0.0, 0.0, 0.2089], ["Ga", 0.1667, 0.3333, 0.2089], ["Ga", 0.3333, 0.6667, 0.2089], ["Ga", 0.3333, 0.1667, 0.2089], ["Ga", 0.5, 0.5, 0.2089], ["Ga", 0.6667, 0.8333, 0.2089], ["Ga", 0.5, 0.0, 0.2089], ["Ga", 0.6667, 0.3333, 0.2089], ["Ga", 0.8333, 0.6667, 0.2089], ["Ga", 0.8333, 0.1667, 0.2089], ["N", 0.1667, 0.6667, 0.2218], ["N", 0.3333, 1.0, 0.2218], ["N", 0.1667, 0.1667, 0.2218], ["N", 0.3333, 0.5, 0.2218], ["N", 0.5, 0.8333, 0.2218], ["N", 0.5, 0.3333, 0.2218], ["N", 0.6667, 0.6667, 0.2218], ["N", 0.8333, 1.0, 0.2218], ["N", 0.6667, 0.1667, 0.2218], ["N", 0.8333, 0.5, 0.2218], ["N", 0.0, 0.8333, 0.2218], ["N", 1.0, 0.3333, 0.2218], ["H", 0.3333, 1.0, 0.2423], ["H", 0.1667, 0.1667, 0.2423], ["H", 0.3333, 0.5, 0.2423], ["H", 0.5, 0.8333, 0.2423], ["H", 0.6667, 0.6667, 0.2423], ["H", 0.6667, 0.1667, 0.2423], ["H", 0.8333, 0.5, 0.2423], ["H", 0.0, 0.8333, 0.2423], ["H", 1.0, 0.3333, 0.2423], ["O", 0.7786, 0.2976, 0.8556], ["Nb", 0.6278, 0.8149, 0.7241], ["Sc", 0.032, 0.717, 0.7781], ["O", 0.6437, 0.0127, 0.9197], ["Sc", 0.588, 0.1234, 0.7294], ["O", 0.4899, 0.0611, 0.6923], ["Nb", 0.5093, 0.8384, 0.936], ["O", 0.68, 0.3241, 0.6008], ["O", 0.9881, 0.0191, 0.6011], ["O", 0.002, 0.3819, 0.7193], ["O", 0.7037, 0.4961, 0.9142], ["O", 0.8317, 0.4967, 0.7009], ["O", 0.6886, 0.3385, 0.9625], ["Nb", 0.657, 0.4686, 0.6681], ["O", 0.5375, 0.4448, 0.7525], ["O", 0.1661, 0.114, 0.7508], ["O", 0.002, 0.8434, 0.6434], ["O", 0.4663, 0.1578, 0.7583], ["Nb", 0.3391, 0.4967, 0.9377], ["O", 0.3281, 0.1481, 0.9652], ["O", 0.2837, 0.3613, 0.7196], ["Sc", 0.6217, 0.0142, 0.6727], ["O", 0.0137, 0.2843, 0.7675], ["Nb", 0.1873, 0.0026, 0.9476], ["O", 0.5549, 0.3352, 0.8708], ["O", 0.2264, 0.1877, 0.649], ["O", 0.0215, 0.8199, 0.7437], ["O", 0.46, 0.9657, 0.5993], ["O", 0.083, 0.5763, 0.7659], ["Sc", 0.0897, 0.2573, 0.7335], ["O", 0.8757, 0.9931, 0.6497], ["O", 0.6996, 0.319, 0.6625], ["Nb", 0.745, 0.3847, 0.8829], ["O", 0.2367, 0.0613, 0.9119], ["O", 0.8149, 0.6495, 0.9652], ["O", 0.3035, 0.1976, 0.8639], ["O", 0.3074, 0.1908, 0.6002], ["O", 0.4703, 0.0988, 0.8308], ["O", 0.7156, 0.0976, 0.638], ["Nb", 0.9126, 0.4825, 0.8312], ["O", 0.3286, 0.4982, 0.6445], ["O", 0.8705, 0.6767, 0.5982], ["Nb", 0.4735, 0.4633, 0.7204], ["O", 0.9793, 0.0778, 0.7148], ["O", 0.0694, 0.4922, 0.837], ["O", 0.7436, 0.2948, 0.7471], ["O", 0.625, 0.84, 0.9641], ["O", 0.7547, 0.7864, 0.7415], ["O", 0.6503, 0.6416, 0.649], ["Nb", 0.2898, 0.0965, 0.7746], ["O", 0.8704, 0.1961, 0.599], ["Sc", 0.7982, 0.3102, 0.6261], ["Sc", 0.8126, 0.8067, 0.667], ["Sc", 0.3863, 0.1495, 0.6751], ["O", 0.507, 0.3365, 0.697], ["Sc", 0.174, 0.6771, 0.9374], ["O", 0.5244, 0.0309, 0.9635], ["O", 0.1731, 0.5005, 0.9224], ["O", 0.035, 0.0041, 0.9621], ["O", 0.8628, 0.5485, 0.8672], ["O", 0.8283, 0.19, 0.961], ["O", 0.1668, 0.3522, 0.9619], ["O", 0.4724, 0.833, 0.6477], ["Nb", 0.985, 0.6845, 0.6257], ["O", 0.5941, 0.9502, 0.7383], ["O", 0.1625, 0.6902, 0.6405], ["O", 0.6611, 0.5939, 0.6988], ["Sc", 0.8338, 0.6575, 0.7269], ["Nb", 0.3296, 0.3423, 0.6257], ["O", 0.494, 0.3607, 0.6469], ["Sc", 0.663, 0.3854, 0.774], ["Nb", 0.063, 0.9686, 0.7186], ["Sc", 0.1539, 0.5053, 0.6281], ["O", 0.6008, 0.3806, 0.8121], ["O", 0.8413, 0.3746, 0.796], ["Nb", 0.9376, 0.396, 0.7627], ["O", 0.9947, 0.6547, 0.9229], ["O", 0.1631, 0.8507, 0.6019], ["Nb", 0.8196, 0.0231, 0.6176], ["O", 0.9574, 0.6509, 0.8142], ["O", 0.9324, 0.8143, 0.6967], ["O", 0.226, 0.0436, 0.6997], ["O", 0.534, 0.1978, 0.9147], ["O", 0.4724, 0.6677, 0.9197], ["O", 0.3525, 0.365, 0.9131], ["O", 0.8425, 0.5674, 0.6489], ["Sc", 0.9989, 0.3492, 0.9416], ["O", 0.3321, 0.6662, 0.9625], ["O", 0.3119, 0.2049, 0.805], ["Sc", 0.506, 0.667, 0.6276], ["Nb", 0.8801, 0.3627, 0.6904], ["O", 0.3478, 0.8379, 0.924], ["Nb", 0.3882, 0.2352, 0.8962], ["Sc", 0.1543, 0.0174, 0.6241], ["O", 0.3219, 0.998, 0.6441], ["Nb", 0.8301, 0.5331, 0.9403], ["O", 0.9779, 0.3907, 0.657], ["O", 0.6793, 0.8713, 0.6879], ["O", 0.2082, 0.9163, 0.7842], ["O", 0.3301, 0.6729, 0.6041], ["O", 0.1742, 0.8398, 0.964], ["O", 0.9969, 0.5035, 0.963], ["Nb", 0.4551, 0.2447, 0.8328], ["O", 0.1803, 0.3571, 0.6038], ["O", 0.9933, 0.5027, 0.6044], ["O", 0.4556, 0.4933, 0.9642], ["O", 0.8331, 0.5623, 0.761], ["Nb", 0.6516, 0.1693, 0.9387], ["O", 0.6722, 0.8502, 0.6028], ["O", 0.7562, 0.1737, 0.6985], ["Nb", 0.344, 0.8574, 0.6267], ["O", 0.4796, 0.5049, 0.6022], ["O", 0.4671, 0.6391, 0.7234], ["O", 0.8244, 0.3374, 0.9175]]}, "structure_after_r2scan": {"lattice_angstrom": [[9.567, 5.524, 0.0], [-9.567, 5.524, 0.0], [0.0, 0.0, 49.72]], "sites_fractional": [["Ga", 0.9956, 0.4981, 0.5661], ["Ga", 0.1659, 0.8341, 0.5647], ["Ga", 0.9993, 0.001, 0.564], ["Ga", 0.1649, 0.3343, 0.5649], ["Ga", 0.3312, 0.6645, 0.5656], ["Ga", 0.3311, 0.1675, 0.5637], ["Ga", 0.4967, 0.4973, 0.5646], ["Ga", 0.6633, 0.8302, 0.5627], ["Ga", 0.497, 0.9971, 0.5636], ["Ga", 0.6667, 0.3307, 0.5659], ["Ga", 0.8354, 0.6651, 0.5629], ["Ga", 0.8345, 0.1695, 0.5624], ["N", 0.1643, 0.6655, 0.5526], ["N", 0.3315, 0.0008, 0.5514], ["N", 0.1635, 0.168, 0.5512], ["N", 0.3314, 0.5001, 0.5513], ["N", 0.4969, 0.8292, 0.5512], ["N", 0.5006, 0.3325, 0.552], ["N", 0.6663, 0.6643, 0.5519], ["N", 0.8311, 0.9983, 0.5512], ["N", 0.664, 0.1626, 0.5513], ["N", 0.832, 0.4966, 0.5512], ["N", 0.001, 0.8361, 0.5511], ["N", 0.001, 0.337, 0.5513], ["Ga", 0.1661, 0.6661, 0.5129], ["Ga", 0.3328, 0.0001, 0.5122], ["Ga", 0.1662, 0.1673, 0.5122], ["Ga", 0.3329, 0.5002, 0.5124], ["Ga", 0.4989, 0.8324, 0.512], ["Ga", 0.5007, 0.3334, 0.5126], ["Ga", 0.6665, 0.6658, 0.5122], ["Ga", 0.8334, 0.9999, 0.5119], ["Ga", 0.666, 0.1664, 0.5122], ["Ga", 0.8334, 0.4988, 0.5123], ["Ga", 0.0007, 0.8341, 0.5121], ["Ga", 0.0011, 0.335, 0.5122], ["N", 0.0, 0.5, 0.4992], ["N", 0.1667, 0.8333, 0.4992], ["N", 0.0, 0.0, 0.4992], ["N", 0.1667, 0.3333, 0.4992], ["N", 0.3333, 0.6667, 0.4992], ["N", 0.3333, 0.1667, 0.4992], ["N", 0.5, 0.5, 0.4992], ["N", 0.6667, 0.8333, 0.4992], ["N", 0.5, 0.0, 0.4992], ["N", 0.6667, 0.3333, 0.4992], ["N", 0.8333, 0.6667, 0.4992], ["N", 0.8333, 0.1667, 0.4992], ["Ga", 0.0, 0.5, 0.4598], ["Ga", 0.1667, 0.8333, 0.4598], ["Ga", 0.0, 0.0, 0.4598], ["Ga", 0.1667, 0.3333, 0.4598], ["Ga", 0.3333, 0.6667, 0.4598], ["Ga", 0.3333, 0.1667, 0.4598], ["Ga", 0.5, 0.5, 0.4598], ["Ga", 0.6667, 0.8333, 0.4598], ["Ga", 0.5, 0.0, 0.4598], ["Ga", 0.6667, 0.3333, 0.4598], ["Ga", 0.8333, 0.6667, 0.4598], ["Ga", 0.8333, 0.1667, 0.4598], ["N", 0.1667, 0.6667, 0.447], ["N", 0.3333, 1.0, 0.447], ["N", 0.1667, 0.1667, 0.447], ["N", 0.3333, 0.5, 0.447], ["N", 0.5, 0.8333, 0.447], ["N", 0.5, 0.3333, 0.447], ["N", 0.6667, 0.6667, 0.447], ["N", 0.8333, 1.0, 0.447], ["N", 0.6667, 0.1667, 0.447], ["N", 0.8333, 0.5, 0.447], ["N", 0.0, 0.8333, 0.447], ["N", 1.0, 0.3333, 0.447], ["Ga", 0.1667, 0.6667, 0.4076], ["Ga", 0.3333, 1.0, 0.4076], ["Ga", 0.1667, 0.1667, 0.4076], ["Ga", 0.3333, 0.5, 0.4076], ["Ga", 0.5, 0.8333, 0.4076], ["Ga", 0.5, 0.3333, 0.4076], ["Ga", 0.6667, 0.6667, 0.4076], ["Ga", 0.8333, 1.0, 0.4076], ["Ga", 0.6667, 0.1667, 0.4076], ["Ga", 0.8333, 0.5, 0.4076], ["Ga", 0.0, 0.8333, 0.4076], ["Ga", 1.0, 0.3333, 0.4076], ["N", 0.0, 0.5, 0.3947], ["N", 0.1667, 0.8333, 0.3947], ["N", 0.0, 0.0, 0.3947], ["N", 0.1667, 0.3333, 0.3947], ["N", 0.3333, 0.6667, 0.3947], ["N", 0.3333, 0.1667, 0.3947], ["N", 0.5, 0.5, 0.3947], ["N", 0.6667, 0.8333, 0.3947], ["N", 0.5, 0.0, 0.3947], ["N", 0.6667, 0.3333, 0.3947], ["N", 0.8333, 0.6667, 0.3947], ["N", 0.8333, 0.1667, 0.3947], ["Ga", 0.0, 0.5, 0.3554], ["Ga", 0.1667, 0.8333, 0.3554], ["Ga", 0.0, 0.0, 0.3554], ["Ga", 0.1667, 0.3333, 0.3554], ["Ga", 0.3333, 0.6667, 0.3554], ["Ga", 0.3333, 0.1667, 0.3554], ["Ga", 0.5, 0.5, 0.3554], ["Ga", 0.6667, 0.8333, 0.3554], ["Ga", 0.5, 0.0, 0.3554], ["Ga", 0.6667, 0.3333, 0.3554], ["Ga", 0.8333, 0.6667, 0.3554], ["Ga", 0.8333, 0.1667, 0.3554], ["N", 0.1667, 0.6667, 0.3425], ["N", 0.3333, 1.0, 0.3425], ["N", 0.1667, 0.1667, 0.3425], ["N", 0.3333, 0.5, 0.3425], ["N", 0.5, 0.8333, 0.3425], ["N", 0.5, 0.3333, 0.3425], ["N", 0.6667, 0.6667, 0.3425], ["N", 0.8333, 1.0, 0.3425], ["N", 0.6667, 0.1667, 0.3425], ["N", 0.8333, 0.5, 0.3425], ["N", 0.0, 0.8333, 0.3425], ["N", 1.0, 0.3333, 0.3425], ["H", 0.3333, 1.0, 0.322], ["H", 0.1667, 0.1667, 0.322], ["H", 0.3333, 0.5, 0.322], ["H", 0.5, 0.8333, 0.322], ["H", 0.6667, 0.6667, 0.322], ["H", 0.6667, 0.1667, 0.322], ["H", 0.8333, 0.5, 0.322], ["H", 0.0, 0.8333, 0.322], ["H", 1.0, 0.3333, 0.322], ["Ga", 0.0007, 0.4994, 0.0006], ["Ga", 0.1682, 0.8322, 0.0016], ["Ga", 0.0032, 0.0013, 0.9993], ["Ga", 0.171, 0.3359, 0.9992], ["Ga", 0.3371, 0.6675, 0.9997], ["Ga", 0.3374, 0.1692, 0.0023], ["Ga", 0.4993, 0.5016, 0.9998], ["Ga", 0.6644, 0.8338, 0.9995], ["Ga", 0.5034, 0.0026, 0.0009], ["Ga", 0.6716, 0.3351, 0.9995], ["Ga", 0.8325, 0.6666, 0.001], ["Ga", 0.8336, 0.1675, 0.9986], ["N", 0.1685, 0.6661, 0.0128], ["N", 0.3354, 0.0001, 0.0135], ["N", 0.1685, 0.1686, 0.0127], ["N", 0.3337, 0.501, 0.0134], ["N", 0.4993, 0.8351, 0.0135], ["N", 0.505, 0.3367, 0.0124], ["N", 0.6658, 0.6679, 0.0127], ["N", 0.8359, 0.001, 0.0113], ["N", 0.6699, 0.1687, 0.0132], ["N", 0.8356, 0.5009, 0.0134], ["N", 0.0011, 0.8344, 0.0128], ["N", 0.0017, 0.3323, 0.0123], ["Ga", 0.1672, 0.6662, 0.0522], ["Ga", 0.3341, 0.9998, 0.0526], ["Ga", 0.1664, 0.1673, 0.0521], ["Ga", 0.333, 0.5001, 0.0522], ["Ga", 0.4996, 0.8334, 0.0523], ["Ga", 0.5016, 0.3346, 0.0521], ["Ga", 0.6661, 0.6669, 0.052], ["Ga", 0.8336, 0.0004, 0.0514], ["Ga", 0.6675, 0.1672, 0.0522], ["Ga", 0.8336, 0.4998, 0.0523], ["Ga", 0.9999, 0.8336, 0.0522], ["Ga", 0.0002, 0.3328, 0.0517], ["N", 0.0, 0.5, 0.0651], ["N", 0.1667, 0.8333, 0.0651], ["N", 0.0, 0.0, 0.0651], ["N", 0.1667, 0.3333, 0.0651], ["N", 0.3333, 0.6667, 0.0651], ["N", 0.3333, 0.1667, 0.0651], ["N", 0.5, 0.5, 0.0651], ["N", 0.6667, 0.8333, 0.0651], ["N", 0.5, 0.0, 0.0651], ["N", 0.6667, 0.3333, 0.0651], ["N", 0.8333, 0.6667, 0.0651], ["N", 0.8333, 0.1667, 0.0651], ["Ga", 0.0, 0.5, 0.1045], ["Ga", 0.1667, 0.8333, 0.1045], ["Ga", 0.0, 0.0, 0.1045], ["Ga", 0.1667, 0.3333, 0.1045], ["Ga", 0.3333, 0.6667, 0.1045], ["Ga", 0.3333, 0.1667, 0.1045], ["Ga", 0.5, 0.5, 0.1045], ["Ga", 0.6667, 0.8333, 0.1045], ["Ga", 0.5, 0.0, 0.1045], ["Ga", 0.6667, 0.3333, 0.1045], ["Ga", 0.8333, 0.6667, 0.1045], ["Ga", 0.8333, 0.1667, 0.1045], ["N", 0.1667, 0.6667, 0.1173], ["N", 0.3333, 1.0, 0.1173], ["N", 0.1667, 0.1667, 0.1173], ["N", 0.3333, 0.5, 0.1173], ["N", 0.5, 0.8333, 0.1173], ["N", 0.5, 0.3333, 0.1173], ["N", 0.6667, 0.6667, 0.1173], ["N", 0.8333, 1.0, 0.1173], ["N", 0.6667, 0.1667, 0.1173], ["N", 0.8333, 0.5, 0.1173], ["N", 0.0, 0.8333, 0.1173], ["N", 1.0, 0.3333, 0.1173], ["Ga", 0.1667, 0.6667, 0.1567], ["Ga", 0.3333, 1.0, 0.1567], ["Ga", 0.1667, 0.1667, 0.1567], ["Ga", 0.3333, 0.5, 0.1567], ["Ga", 0.5, 0.8333, 0.1567], ["Ga", 0.5, 0.3333, 0.1567], ["Ga", 0.6667, 0.6667, 0.1567], ["Ga", 0.8333, 1.0, 0.1567], ["Ga", 0.6667, 0.1667, 0.1567], ["Ga", 0.8333, 0.5, 0.1567], ["Ga", 0.0, 0.8333, 0.1567], ["Ga", 1.0, 0.3333, 0.1567], ["N", 0.0, 0.5, 0.1696], ["N", 0.1667, 0.8333, 0.1696], ["N", 0.0, 0.0, 0.1696], ["N", 0.1667, 0.3333, 0.1696], ["N", 0.3333, 0.6667, 0.1696], ["N", 0.3333, 0.1667, 0.1696], ["N", 0.5, 0.5, 0.1696], ["N", 0.6667, 0.8333, 0.1696], ["N", 0.5, 0.0, 0.1696], ["N", 0.6667, 0.3333, 0.1696], ["N", 0.8333, 0.6667, 0.1696], ["N", 0.8333, 0.1667, 0.1696], ["Ga", 0.0, 0.5, 0.2089], ["Ga", 0.1667, 0.8333, 0.2089], ["Ga", 0.0, 0.0, 0.2089], ["Ga", 0.1667, 0.3333, 0.2089], ["Ga", 0.3333, 0.6667, 0.2089], ["Ga", 0.3333, 0.1667, 0.2089], ["Ga", 0.5, 0.5, 0.2089], ["Ga", 0.6667, 0.8333, 0.2089], ["Ga", 0.5, 0.0, 0.2089], ["Ga", 0.6667, 0.3333, 0.2089], ["Ga", 0.8333, 0.6667, 0.2089], ["Ga", 0.8333, 0.1667, 0.2089], ["N", 0.1667, 0.6667, 0.2218], ["N", 0.3333, 1.0, 0.2218], ["N", 0.1667, 0.1667, 0.2218], ["N", 0.3333, 0.5, 0.2218], ["N", 0.5, 0.8333, 0.2218], ["N", 0.5, 0.3333, 0.2218], ["N", 0.6667, 0.6667, 0.2218], ["N", 0.8333, 1.0, 0.2218], ["N", 0.6667, 0.1667, 0.2218], ["N", 0.8333, 0.5, 0.2218], ["N", 0.0, 0.8333, 0.2218], ["N", 1.0, 0.3333, 0.2218], ["H", 0.3333, 1.0, 0.2423], ["H", 0.1667, 0.1667, 0.2423], ["H", 0.3333, 0.5, 0.2423], ["H", 0.5, 0.8333, 0.2423], ["H", 0.6667, 0.6667, 0.2423], ["H", 0.6667, 0.1667, 0.2423], ["H", 0.8333, 0.5, 0.2423], ["H", 0.0, 0.8333, 0.2423], ["H", 1.0, 0.3333, 0.2423], ["O", 0.796, 0.2769, 0.8585], ["Nb", 0.6577, 0.7712, 0.7287], ["Sc", 0.0846, 0.6688, 0.7769], ["O", 0.6502, 0.0082, 0.9202], ["Sc", 0.6352, 0.0805, 0.7312], ["O", 0.5273, 0.0157, 0.6949], ["Nb", 0.5142, 0.8325, 0.9362], ["O", 0.687, 0.3144, 0.6012], ["O", 0.9844, 0.9999, 0.602], ["O", 0.0574, 0.3298, 0.7209], ["O", 0.7148, 0.4886, 0.913], ["O", 0.8897, 0.4538, 0.7052], ["O", 0.6954, 0.3358, 0.9625], ["Nb", 0.6413, 0.4327, 0.6632], ["O", 0.6367, 0.4289, 0.7469], ["O", 0.1923, 0.0445, 0.7521], ["O", 0.0038, 0.8243, 0.644], ["O", 0.5139, 0.1285, 0.7575], ["Nb", 0.346, 0.4897, 0.9366], ["O", 0.332, 0.1457, 0.9651], ["O", 0.3361, 0.3119, 0.7353], ["Sc", 0.6602, 0.9729, 0.6728], ["O", 0.046, 0.2246, 0.7708], ["Nb", 0.1908, 0.0022, 0.9473], ["O", 0.5728, 0.3253, 0.87], ["O", 0.1917, 0.1714, 0.6462], ["O", 0.0529, 0.7592, 0.743], ["O", 0.4646, 0.9564, 0.5995], ["O", 0.1366, 0.5238, 0.7676], ["Sc", 0.128, 0.1965, 0.738], ["O", 0.8325, 0.9374, 0.6508], ["O", 0.6751, 0.2833, 0.6602], ["Nb", 0.7624, 0.3783, 0.8827], ["O", 0.2455, 0.0624, 0.912], ["O", 0.8203, 0.6444, 0.9646], ["O", 0.3248, 0.1826, 0.8627], ["O", 0.2996, 0.17, 0.6001], ["O", 0.5026, 0.0708, 0.8375], ["O", 0.724, 0.0817, 0.639], ["Nb", 0.9486, 0.4518, 0.8333], ["O", 0.3261, 0.4853, 0.6438], ["O", 0.8734, 0.6647, 0.5986], ["Nb", 0.5107, 0.4234, 0.7225], ["O", 0.0131, 0.0267, 0.7164], ["O", 0.0963, 0.4538, 0.8439], ["O", 0.7944, 0.2447, 0.7495], ["O", 0.6325, 0.8354, 0.9639], ["O", 0.7884, 0.7388, 0.7429], ["O", 0.6484, 0.6176, 0.648], ["Nb", 0.3323, 0.0471, 0.7736], ["O", 0.8636, 0.175, 0.5992], ["Sc", 0.7986, 0.2894, 0.6269], ["Sc", 0.8189, 0.7603, 0.6686], ["Sc", 0.4259, 0.0992, 0.6782], ["O", 0.4952, 0.3003, 0.6931], ["Sc", 0.1813, 0.6748, 0.9374], ["O", 0.5294, 0.0261, 0.9636], ["O", 0.1806, 0.497, 0.9224], ["O", 0.0388, 0.0044, 0.9619], ["O", 0.8871, 0.5342, 0.8655], ["O", 0.835, 0.1867, 0.9613], ["O", 0.1732, 0.3483, 0.9618], ["O", 0.4829, 0.8167, 0.6473], ["Nb", 0.9863, 0.6649, 0.6258], ["O", 0.6324, 0.9101, 0.7438], ["O", 0.1667, 0.6779, 0.6405], ["O", 0.6891, 0.5487, 0.6962], ["Sc", 0.8576, 0.5965, 0.7286], ["Nb", 0.3128, 0.3207, 0.6252], ["O", 0.4773, 0.34, 0.6428], ["Sc", 0.7111, 0.3391, 0.7746], ["Nb", 0.0871, 0.9079, 0.7183], ["Sc", 0.1553, 0.4919, 0.6281], ["O", 0.6336, 0.337, 0.8115], ["O", 0.8856, 0.3319, 0.7994], ["Nb", 0.9831, 0.348, 0.7663], ["O", 0.0011, 0.6468, 0.9224], ["O", 0.166, 0.8367, 0.6022], ["Nb", 0.8172, 0.999, 0.6174], ["O", 0.0112, 0.6157, 0.8138], ["O", 0.9492, 0.7606, 0.6972], ["O", 0.2519, 0.9903, 0.6995], ["O", 0.5407, 0.191, 0.915], ["O", 0.4782, 0.6622, 0.9197], ["O", 0.3607, 0.3613, 0.9119], ["O", 0.843, 0.5426, 0.649], ["Sc", 0.0068, 0.3455, 0.9419], ["O", 0.3396, 0.6679, 0.9624], ["O", 0.3432, 0.148, 0.8045], ["Sc", 0.5083, 0.6474, 0.6272], ["Nb", 0.9363, 0.3272, 0.6939], ["O", 0.3555, 0.8345, 0.9236], ["Nb", 0.4015, 0.2303, 0.8954], ["Sc", 0.1589, 0.0, 0.6253], ["O", 0.3289, 0.9824, 0.6446], ["Nb", 0.8369, 0.5273, 0.9402], ["O", 0.994, 0.3649, 0.6568], ["O", 0.6973, 0.8247, 0.6927], ["O", 0.2681, 0.8673, 0.7814], ["O", 0.3307, 0.6663, 0.6034], ["O", 0.1783, 0.839, 0.9635], ["O", 0.0032, 0.5004, 0.963], ["Nb", 0.4842, 0.2136, 0.8333], ["O", 0.1749, 0.3487, 0.6022], ["O", 0.9957, 0.4935, 0.6044], ["O", 0.4618, 0.4899, 0.9636], ["O", 0.8903, 0.5093, 0.7623], ["Nb", 0.6591, 0.1635, 0.939], ["O", 0.6688, 0.8361, 0.6012], ["O", 0.7914, 0.142, 0.6978], ["Nb", 0.3525, 0.8404, 0.6266], ["O", 0.4735, 0.4944, 0.6009], ["O", 0.4983, 0.592, 0.7263], ["O", 0.834, 0.332, 0.9182]]}, "definitions": "The barrier for holes is the channel's valence edge less the insulator's, and that for electrons is the insulator's conduction edge less the channel's. By our own rule, the glass's valence edge passes over one filled level for every 20 anions, which in oxides usually puts it 0.2 to 0.7 eV under the highest, and with nitrogen can put it further. Its conduction edge passes over up to as many empty levels that are spread over fewer than ten atoms.", "run_times": ["r²SCAN and HSE06 on the channel's crystal (4 atoms): 11 s on 16 vCPUs (Intel Xeon).", "melt, quench and vibrations of the glass with PET-MAD, 6 runs (99 atoms): 2,027 to 2,210 s each on 4 vCPUs (AMD EPYC).", "r²SCAN relaxation of the glass in the DFT code, 6 runs (99 atoms): 274 to 519 s each on 16 vCPUs (AMD EPYC, Intel Xeon).", "levels of the glass in the DFT code, once with HSE06 and twice with dielectric-dependent PBE0, 6 runs (99 atoms): 221 to 609 s each on 16 vCPUs (AMD EPYC, Intel Xeon).", "melt and quench of the insulator on the channel with PET-MAD, 10 runs (282 atoms): 1,311 to 2,755 s each on 16 vCPUs (AMD EPYC).", "r²SCAN relaxation of the stack in the DFT code, 10 runs (372 atoms): 383 to 1,367 s each on 16 vCPUs (AMD EPYC, Intel Xeon)."]}